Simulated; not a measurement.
{"formula": "Cu2SnS3", "space_group": "Cc", "property": "point defect", "of": {"defect": "Fe on Sn's site"}, "method": {"name": "HSE06 supercell at one k-point, with the atoms held where r²SCAN left them after a search in PBEsol, and corrected for its size", "program": "VASP 6.6.1, with our DFT code for the band gap and the permittivities, our DFT code for the step to the valence-band top, and pydefect 0.10.1 for the correction", "known_error": "Twelve levels of V to Ni in five semiconductors, none an oxide or halide, lay 0.2 eV too near the valence band on average and up to 0.75; those tests had no host whose gap r²SCAN closes. Any check of this hybrid's levels against measurement, here or in the notes, used r²SCAN's step from the supercell's highest filled level to the valence-band top. None was repeated with the hybrid's own step, which is used here. That step is calculated in our DFT code, and is taken to be the same in VASP."}, "notes": ["Charges from 0 to −4 were calculated, in a supercell of 48 atoms whose images lie 10.2 Å apart. There, at one mean-value k-point, away from Γ, VASP relaxed 24 defect structures with PBEsol, and then, with r²SCAN, the best at each charge that the defect held. A relaxation stops, often at its first step in the second functional, once it is predicted to gain under 4 meV more in the first or 8 meV in the second, and that gain is counted. One that runs out of steps may have up to 50 meV left. The size correction (after Kumagai and Oba) uses a static permittivity of 13.9 to 14.7 by axis, from our DFT code's perturbation theory with r²SCAN. That functional gives this crystal next to no gap, so the permittivity is a rough one, from a coarse k-mesh that avoids the points of high symmetry.", "Where Fe has a partly filled d or f shell, its levels are less sure, since its structures and spins are r²SCAN's, and a hybrid too can misplace such a shell.", "Only the nearest neighbours are listed, so longer bonds may be left out.", "The values leave out spin–orbit coupling.", "The remaining notes are on the crystal's structure and ground state.", "r²SCAN puts Cu's and Ag's filled d levels too high, so such a compound's gap is typically 0.6 to 1.1 eV too narrow, and can close."], "caution": "Some of these results are doubtful; see the notes after them.", "values": {"host_band_gap_eV": 0.57, "stable_charges": [0, -1], "further_charges_may_be_stable": true, "transition_levels": [{"charges": "0/-1", "above_valence_band_eV": null, "below_conduction_band_eV": null}]}, "structure": {"cell": {"a": 6.642, "b": 11.502, "c": 6.665, "beta": 109.64}, "sites": [["Cu", "4a", 0, 0.0819, 0], ["Cu", "4a", 0.0098, 0.2477, 0.4995], ["Sn", "4a", 0.0211, 0.4072, 0.0168], ["S", "4a", 0.371, 0.0904, 0.1171], ["S", "4a", 0.3756, 0.2606, 0.6352], ["S", "4a", 0.4062, 0.4155, 0.1353]], "relaxed_in": "r²SCAN", "starting_structure": "a measured one from the Crystallography Open Database"}, "ground_state": {"method": "r²SCAN", "program": "our DFT code", "energy_above_hull_meV_per_atom": 19, "magnetic_order": "none"}, "notes_on_the_results": {"notes": ["VASP then ran HSE06 on two of the defect's structures and on the perfect cell, with the atoms held. Those are the states that were stable in r²SCAN or might become so, and the hybrid hasn't tested any other charge. The valence-band top is the perfect cell's highest level, moved by HSE06's own step from its k-point to the true top, and the gap of 0.6 eV is HSE06's by our DFT code. The step from the perfect cell's highest filled level to the valence-band top is 0.11 eV, by two HSE06 runs in our DFT code on r²SCAN's structures: the perfect supercell at its one k-point, and the crystal's own cell on a k-mesh. Having only one k-point shifts that level, usually downwards through the exact exchange, and counting the step from it cancels that error.", "As the Fermi level rises through the gap, the defect's charge goes from 0 to −1. (0/−1) isn't settled: at a charge of 0, a further hole may well be held like the one before it, but this method can't show by how much. It isn't known whether the defect can turn positive.", "Counting from the valence-band top, the study from r²SCAN's energies, in the same gap, has (0/−1) not settled.", "At a charge of −1, with five unpaired electrons and 82% of the atoms' spin on one Fe, it has 4 S at 2.26 to 2.38 Å, where Sn had 4 S at 2.41 to 2.52 Å.", "In HSE06 some of the charge is in a band at a charge of 0, so that state is left out.", "These further numbers aren't settled. A state at a charge of 0 isn't counted, since some of the charge is in a band. If it is counted, then by HSE06's own states, at 0 and −1, (0/−1) lies 0.11 eV above the valence-band top. The energy of so spread a hole depends on the cell. At its one k-point, the perfect crystal's highest filled level lies 0.11 eV below the valence-band top, and the hole gains up to 0.14 eV by exchange with itself."]}, "run_times": {"this_property": ["Our DFT code, r²SCAN single point, 2 runs (12 atoms): 12 s (36 k-points) and 23 s (180 k-points) on 4 vCPUs (AMD EPYC).", "Our DFT code, HSE06 single point with band energies, 2 runs (12 atoms, 4×4×4 k-mesh): 2.0 min (bands at 4 k-points) and 2.3 min (bands at 5 k-points) on 16 vCPUs (AMD EPYC).", "Our DFT code, HSE06 single point (12 atoms, 4×4×4 k-mesh): 76 s on 16 vCPUs (AMD EPYC).", "Our DFT code, r²SCAN single point with band energies (12 atoms, 84 k-points, bands at 4 k-points): 12 s on 4 vCPUs (AMD EPYC).", "Our DFT code, r²SCAN DFPT permittivity and Born charges with their ground state (12 atoms, 36 k-points): 3.0 min on 16 vCPUs (AMD EPYC).", "Our DFT code, r²SCAN DFPT Γ-point phonons with their ground state (12 atoms, 36 k-points): 22 min on 16 vCPUs (AMD EPYC).", "pydefect, finite-size charge corrections, 25 runs: 2 to 3 s each on 4 vCPUs, summing to 67 s.", "Our DFT code, HSE06 single point of the perfect supercell for the step to the valence-band top (48 atoms, 1 k-point): 21 s on 16 vCPUs (Intel Xeon).", "Our DFT code, HSE06 single point with band edges for the step to the valence-band top (12 atoms, 100 k-points): 23 s on 16 vCPUs (Intel Xeon).", "Its runs, timed or not, include those on the perfect crystal, and the semilocal search for the defect's structures."]}}